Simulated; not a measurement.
{"formula": "RbNbB2O6", "space_group": "Pmn2_1", "property": "electric field gradients and quadrupole couplings", "method": {"name": "r²SCAN", "program": "dft", "known_error": "In our tests on 74 crystals, 83 quadrupole couplings of various elements lay typically 10% from the measured ones, and within 25% four times in five, though small ones can be far off."}, "notes": ["The gradients are for atoms at rest. Vzz is the tensor's principal value of largest size. A coupling is the size of eQVzz/h, for the isotope's tabulated quadrupole moment Q (Stone, IAEA, INDC(NDS)-0833, 2021). A site's number counts its element's sites in the structure's order.", "The remaining notes are on the crystal's structure and ground state.", "In a wide-gap oxide of Ti, V, Nb, Ta, Mo or W, the gap in r²SCAN is typically 0 to 15% below the measured edge of absorption, by our tests."], "structure": {"cell": {"a": 7.482, "b": 3.971, "c": 9.471}, "sites": [["Rb", "2a", 0, 0.0467, 0], ["Nb", "2a", 0, 0.3229, 0.3962], ["B", "4b", 0.1652, 0.5172, 0.6837], ["O", "2a", 0, 0.5483, 0.7515], ["O", "2a", 0, 0.8714, 0.3972], ["O", "4b", 0.1811, 0.3862, 0.5525], ["O", "4b", 0.1906, 0.368, 0.2555]], "relaxed_in": "r²SCAN", "starting_structure": "a calculated one from the Materials Cloud three-dimensional crystals database, as copied in the data set Massive Atomic Diversity"}, "values": {"sites": {"Rb": {"Vzz_1e21_V_per_m2": 2.11, "asymmetry": 0.07, "isotope": "87Rb", "quadrupole_coupling_size_MHz": 6.82, "highest_NQR_line_MHz": 3.41}, "Nb": {"Vzz_1e21_V_per_m2": -2.21, "asymmetry": 0.68, "isotope": "93Nb", "quadrupole_coupling_size_MHz": 17.1, "highest_NQR_line_MHz": 2.74}, "B": {"Vzz_1e21_V_per_m2": 2.58, "asymmetry": 0.25, "Vzz_axis": "at 88° to its shortest bond (to O)", "isotope": "11B", "quadrupole_coupling_size_MHz": 2.53, "highest_NQR_line_MHz": 1.28}, "O1": {"Vzz_1e21_V_per_m2": 7.97, "asymmetry": 0.58, "isotope": "17O", "quadrupole_coupling_size_MHz": 4.93, "highest_NQR_line_MHz": 1.4}, "O2": {"Vzz_1e21_V_per_m2": -0.8, "asymmetry": 0.34, "isotope": "17O", "quadrupole_coupling_size_MHz": 0.497, "highest_NQR_line_MHz": 0.146}, "O3": {"Vzz_1e21_V_per_m2": 5.55, "asymmetry": 0.75, "isotope": "17O", "quadrupole_coupling_size_MHz": 3.44, "highest_NQR_line_MHz": 0.948}, "O4": {"Vzz_1e21_V_per_m2": 6.2, "asymmetry": 0.73, "isotope": "17O", "quadrupole_coupling_size_MHz": 3.84, "highest_NQR_line_MHz": 1.06}}}, "ground_state": {"method": "r²SCAN", "program": "dft", "energy_above_hull_meV_per_atom": 0, "magnetic_order": "none"}, "notes_on_the_results": {"notes": ["By Löwdin's projections, B's p orbital along the axis of Vzz holds 0.52 electrons, and the two across it 0.62 each on average. These counts move charge from anions to cations, so they compare only between sites with like neighbours, and to about 0.03 electron. In our tests an imbalance of under 0.2 electron followed the gradient poorly."]}, "run_times": {"this_property": ["r²SCAN single point with electric field gradients (20 atoms, 144 k-points): 23 s on 4 vCPUs (AMD EPYC).", "r²SCAN single point (20 atoms, 144 k-points): 59 s on 4 vCPUs (AMD EPYC).", "Together these used 5.5 vCPU-minutes."]}}